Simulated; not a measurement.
{"formula": "FeNb3S6", "space_group": "P6_322", "property": "altermagnetism and spin splitting", "method": {"name": "r²SCAN", "program": "dft", "known_error": "Its classing of a given order agreed with a second analysis for all 137 antiferromagnets in our tests, so it is as sure as the calculated order and structure."}, "notes": ["The remaining notes are on the crystal's structure and ground state.", "Without a U, r²SCAN can turn an insulating sulfide or selenide with moments into a metal, as r²SCAN did GaV₄S₈ in our tests, though most such metals had no gap in HSE06 either.", "r²SCAN can give a metal moments that are too large, or that the real one lacks, and can choose the wrong order."], "values": {"is_altermagnet": false, "largest_spin_moment_within_a_sphere_μB": 3.26, "best_other_order_less_best_altermagnet_meV_per_magnetic_atom": -50}, "measured": ["Measured: ordered moment 3.8 μB (for Fe, 4.2 K)."], "structure": {"cell": {"a": 5.804, "c": 12.241}, "sites": [["Fe", "2c", "1/3", "2/3", 0.25], ["Nb", "2a", 0, 0, 0], ["Nb", "4f", "1/3", "2/3", 0.5021], ["S", "12i", -0.0009, 0.3322, 0.6275]], "relaxed_in": "r²SCAN", "starting_structure": "a measured one from the Crystallography Open Database"}, "ground_state": {"method": "r²SCAN", "program": "dft", "energy_above_hull_meV_per_atom": 0, "magnetic_order": "antiferromagnetic"}, "notes_on_the_results": {"notes": ["In the calculated order, spins are opposed in 2/3 of the Fe–Fe pairs at 5.80 Å and in half at 6.98 Å. The real crystal's pattern can be another.", "It isn't an altermagnet, since a translation takes one spin's atoms to the other's, which makes the two spins' bands the same at every k-point. Of the orders that were searched, the best altermagnet lies 50 meV per Fe higher. That compares the best order of each sort on the structure and k-points of the search's rougher runs, and so leaves out what each gains by relaxing."]}}